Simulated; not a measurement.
{"formula": "ZrCo4Cu", "space_group": "F-43m", "property": "magnetic ground state among collinear orders", "method": {"name": "r²SCAN", "program": "dft", "known_error": "On metals of V to Ni other than oxides and halides in our tests, it told rightly whether a magnet has a net moment or is an antiferromagnet in 82 of 96, made strong magnets' net moments 14% too large on average, and gave moments to 13 of 22 that have no magnetic order. Its competing phases and elements may have used any of our builds. Put on one zero, their energies agreed within 0.13 meV per atom in nine of ten, but about one magnetic run in fifty ended in another state."}, "notes": ["The moments are spins alone, and a site's is that within a sphere whose radius is about 0.4 of its atom's shortest bond.", "Moments that are too large can reverse the polarisation's sign, as they do in iron.", "r²SCAN puts the magnetic metals Cr, Fe and Co too low in energy beside many of their compounds, so one that has been made can seem unstable, most of all where that element is among its competing phases.", "In our tests r²SCAN made most magnetic metals' net moments too large, a few by over half. A weak moment can be several times too large, and even a large one may not be real."], "caution": "Some of these results are doubtful; see the notes after them.", "structure": {"cell": {"a": 6.735}, "sites": [["Zr", "4a", 0, 0, 0], ["Co", "16e", 0.625, 0.625, 0.625], ["Cu", "4c", 0.25, 0.25, 0.25]], "relaxed_in": "r²SCAN", "starting_structure": "a calculated one from the Alexandria database"}, "values": {"magnetic_order": "ferromagnetic", "kind_of_order_is_decided_in_this_method": true, "net_moment_μB_per_formula_unit": 5.67, "magnetisation_T": 0.86, "site_moments_μB": {"Zr": -0.41, "Co": 1.72, "Cu": -0.05}, "spin_polarisation_at_fermi_level_percent": -58, "list_of_orders": [{"order": "parallel spins", "energy_meV_per_magnetic_atom": 0}, {"order": "spins opposed in 1/4 of the Co–Co pairs at 2.38 Å and half at 4.12 Å", "energy_meV_per_magnetic_atom": 82}, {"order": "spins opposed in 1/3 of the Co–Co pairs at 2.38 Å and 2/3 at 4.12 Å", "energy_meV_per_magnetic_atom": 109}, {"order": "spins opposed in 2/3 of the Co–Co pairs at 2.38 Å and 1/3 at 4.12 Å", "energy_meV_per_magnetic_atom": 214}]}, "ground_state": {"method": "r²SCAN", "program": "dft", "energy_above_hull_meV_per_atom": 57}, "notes_on_the_results": {"notes": ["By their coarse meshes of k-points, the list's energies can be several meV off.", "The polarisation is averaged over about 0.1 eV, and is negative since it favours the minority spin.", "The opposed moments on Zr are too small to count in the order's name, and over 0.5 μB they would make it ferrimagnetic.", "This is the lowest state found from nine collinear starts. The list's distances and energies, per Co, are from rougher runs with fewer k-points, on the structure relaxed from parallel spins. With the two compared states relaxed and with the full k-points, the best other state lies 71 meV per Co higher. The list leaves out further states, from +113 up."]}}